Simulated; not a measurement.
{"formula": "DyNiSb2", "space_group": "P4/nmm", "property": "surface energy and work function", "of": {"face": "(0 0 1)", "terminations": ["Dy, with Sb at 0.94 Å beneath it as cut", "2 Sb, with Dy at 2.46 Å beneath it as cut"]}, "method": {"name": "r²SCAN on a slab", "program": "our DFT code", "known_error": "In our r²SCAN tests, work functions were 0.2 eV too low on average and up to 0.7 (37 faces of 16 crystals), and five elements' mean surface energies within 21% of measurement; compounds' are untested."}, "notes": ["The surface stress is rough: in our test on one face of a metal, it went from 0.8 to 1.9 N/m with the mesh and the thickness.", "The cut breaks 21.3 Dy–Sb (3.28 Å) bonds per nm², for the two new faces together.", "The slab's two sides differ, so its energy and stress are their means, and any pair of numbers is in the order of the terminations.", "The slab is bare and stoichiometric. A learned potential (PET-OMat) chose its cut and starting positions, from which r²SCAN relaxed it, with its middle held. A reconstruction may have been missed, and no other thickness was tried.", "The values leave out spin–orbit coupling.", "The remaining notes are on the crystal's structure and ground state.", "Dy is calculated as trivalent, with its 4f electrons held in the core, so their moment and levels are left out. Its PAW file is pslibrary's, regenerated with an added f projector that was set by agreement with VASP.", "The ground state's values with spin–orbit coupling are our DFT code's without it, plus the changes that VASP finds in r²SCAN, since our DFT code can't add it with our PAW files that hold 4f electrons in the core."], "structure": {"origin_choice": 2, "cell": {"a": 4.331, "c": 9.403}, "sites": [["Dy", "2c", 0.25, 0.25, 0.2384], ["Ni", "2a", 0.75, 0.25, 0], ["Sb", "2b", 0.75, 0.25, 0.5], ["Sb", "2c", 0.25, 0.25, 0.8616]], "relaxed_in": "r²SCAN", "starting_structure": "a calculated one from the Materials Project", "slab": {"atoms": 16, "thickness_A": 18.8, "surface_cell": {"a": 4.33, "b": 4.33, "gamma": 90.0}}}, "values": {"mean_surface_energy_J_per_m2": 0.85, "work_function_eV": [2.8, 5.15], "mean_tensile_surface_stress_averaged_over_directions_N_per_m": 1.0, "outer_atoms_move_out_from_slab_middle_A": [{"Dy": -0.4}, {"Sb": 0.03}]}, "ground_state": {"method": "r²SCAN", "program": "our DFT code", "energy_above_hull_meV_per_atom": 62, "magnetic_order_without_4f_moments": "none"}, "notes_on_the_results": {"notes": ["Another cut of this face gives 0.77 J/m²."]}, "run_times": {"this_property": ["The learned potential PET-OMat, first guess at the structure, which DFT may not use (8 atoms): 6 s on 4 vCPUs (Intel Xeon).", "The learned potential PET-OMat, screening and relaxations of candidate slabs, 3 runs (at most 112 atoms): from 34 s (1 face) to 2.9 min (12 faces) on 16 vCPUs (Intel Xeon), summing to 4.1 min.", "Our DFT code, r²SCAN relaxation in a fixed cell, 4 runs (cell with vacuum): from 39 s (16 atoms, 81 k-points, 4 steps) to 1.7 min (32 atoms, 45 k-points, 5 steps) on 16 vCPUs (Intel Xeon), summing to 5.0 min.", "Our DFT code, r²SCAN single point, 5 runs: from 29 s (16 atoms, 169 k-points, cell with vacuum) to 81 s (32 atoms, 91 k-points, cell with vacuum) on 16 vCPUs (Intel Xeon), summing to 4.0 min.", "Our DFT code, r²SCAN single point, 3 runs (8 atoms): from 55 s (1,183 k-points) to 3.2 min (1,326 k-points) on 4 vCPUs (Intel Xeon), summing to 5.5 min.", "Together these used 3.9 vCPU-hours.", "These runs were for 4 cuts of its faces together."]}}